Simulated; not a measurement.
{"formula": "Tl2Ti(IO3)6", "space_group": "R-3", "property": "electric field gradients and quadrupole couplings", "method": {"name": "r²SCAN", "program": "dft", "known_error": "In our tests on 74 crystals, 83 quadrupole couplings of various elements lay typically 10% from the measured ones, and within 25% four times in five, though small ones can be far off."}, "notes": ["The gradients are for atoms at rest. Vzz is the tensor's principal value of largest size. A coupling is the size of eQVzz/h, for the isotope's tabulated quadrupole moment Q (Stone, IAEA, INDC(NDS)-0833, 2021). A site's number counts its element's sites in the structure's order.", "Spin–orbit coupling is left out, which can move the gradients at and beside Tl and I. In our tests it moved some heavy elements' by next to nothing, and Bi's in Bi₂Se₃ by over half.", "We haven't compared a gradient at Tl with measurement, so the known error doesn't cover it.", "The remaining notes are on the crystal's structure and ground state.", "The gap in r²SCAN is typically 20 to 30% too narrow, by our tests."], "values": {"sites": {"Tl": {"Vzz_1e21_V_per_m2": 3.81, "asymmetry": 0.0}, "Ti": {"Vzz_1e21_V_per_m2": -0.32, "asymmetry": 0.0, "isotope": "49Ti", "quadrupole_coupling_size_MHz": 1.88, "highest_NQR_line_MHz": 0.403}, "I": {"Vzz_1e21_V_per_m2": -56.4, "asymmetry": 0.38, "Vzz_axis": "at 54° to its shortest bond (to O)", "isotope": "127I", "quadrupole_coupling_size_MHz": 939, "highest_NQR_line_MHz": 274}, "O1": {"Vzz_1e21_V_per_m2": 13.9, "asymmetry": 0.09, "isotope": "17O", "quadrupole_coupling_size_MHz": 8.6, "highest_NQR_line_MHz": 2.57}, "O2": {"Vzz_1e21_V_per_m2": 12.7, "asymmetry": 0.11, "isotope": "17O", "quadrupole_coupling_size_MHz": 7.86, "highest_NQR_line_MHz": 2.35}, "O3": {"Vzz_1e21_V_per_m2": 15.5, "asymmetry": 0.16, "isotope": "17O", "quadrupole_coupling_size_MHz": 9.58, "highest_NQR_line_MHz": 2.86}}}, "structure": {"cell": {"a": 11.468, "c": 11.441}, "sites": [["Tl", "6c", 0, 0, 0.3317], ["Ti", "3a", 0, 0, 0], ["I", "18f", 0.019, 0.4035, 0.7765], ["O", "18f", 0.0449, 0.5728, 0.361], ["O", "18f", 0.0571, 0.1542, 0.104], ["O", "18f", 0.0626, 0.5402, 0.1221]], "relaxed_in": "r²SCAN", "starting_structure": "a measured one from the Crystallography Open Database"}, "ground_state": {"method": "r²SCAN", "program": "dft", "energy_above_hull_meV_per_atom": 0, "magnetic_order": "none"}, "notes_on_the_results": {"notes": ["By Löwdin's projections, I's p orbital along the axis of Vzz holds 1.15 electrons, and the two across it 0.84 each on average. These counts move charge from anions to cations, so they compare only between sites with like neighbours, and to about 0.03 electron. In our tests such counts followed large changes of a gradient, but not always those of about 10%."]}, "run_times": {"this_property": ["r²SCAN single point with electric field gradients (27 atoms, 100 k-points): 12 s on 16 vCPUs (AMD EPYC).", "r²SCAN single point (27 atoms, 100 k-points): 15 s on 16 vCPUs (AMD EPYC).", "Together these used 7.2 vCPU-minutes."]}}